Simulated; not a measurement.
{"formula": "C9H13N5O3", "space_group": "P-1", "property": "relaxed structure and formation energy", "method": {"name": "r²SCAN+rVV10", "program": "dft", "known_error": "On molecular and organic crystals with hydrogen in our tests, none with a Hubbard U, it put 14 formation energies 0.1 eV per atom below their measured enthalpies, and made volumes 5% too small, on average. Its competing phases and elements may have used any of our builds. Put on one zero, their energies agreed within 0.13 meV per atom in nine of ten, but about one magnetic run in fifty ended in another state."}, "notes": ["The hull is built from a list of measured and predicted phases of these elements, in the same method. Most of those were relaxed by a learned potential and then loosely by DFT, which in a few left the potential's cell as it was.", "The formation energy leaves out zero-point energy, which matters with so much hydrogen, and in our tests those of compounds rich in N–H bonds lay 0.06 to 0.19 eV per atom below their measured enthalpies.", "The cohesive energy is relative to free atoms, and not to free molecules.", "An organic compound can lie far above the hull and still keep, since its bonds change only over high barriers.", "The groups are judged by their atoms' distances, and leave out bonds to metals.", "A label such as C1 counts that element's sites, in the structure's order.", "The formation energy is relative to graphite, H₂ molecules, O₂ molecules and N₂ molecules.", "Our list of phases has no other structure of this formula, so none was compared.", "In a crystal of molecules, the gap in r²SCAN+rVV10 was typically 35 to 45% narrower than by G₀W₀ in our tests."], "structure": {"cell": {"a": 7.31, "b": 8.296, "c": 8.886, "alpha": 89.92, "beta": 92.26, "gamma": 109.05}, "sites": [["C", "2i", 0.0868, 0.3304, 0.0219], ["C", "2i", 0.1047, 0.3597, 0.7572], ["C", "2i", 0.134, 0.3653, 0.2585], ["C", "2i", 0.1571, 0.8771, 0.1408], ["C", "2i", 0.2388, 0.4803, 0.045], ["C", "2i", 0.2465, 0.0029, 0.5428], ["C", "2i", 0.3335, 0.5836, 0.9256], ["C", "2i", 0.3411, 0.6011, 0.6492], ["C", "2i", 0.3618, 0.1172, 0.6671], ["H", "2i", 0.121, 0.3496, 0.3791], ["H", "2i", 0.1218, 0.9948, 0.129], ["H", "2i", 0.1069, 0.9199, 0.5779], ["H", "2i", 0.2175, 0.8715, 0.2534], ["H", "2i", 0.2047, 0.9605, 0.8257], ["H", "2i", 0.2257, 0.0809, 0.4492], ["H", "2i", 0.2281, 0.6287, 0.5808], ["H", "2i", 0.2615, 0.8723, 0.0582], ["H", "2i", 0.3276, 0.9225, 0.5032], ["H", "2i", 0.3659, 0.6038, 0.2574], ["H", "2i", 0.3934, 0.1426, 0.8957], ["H", "2i", 0.4023, 0.5224, 0.5831], ["H", "2i", 0.453, 0.7184, 0.6845], ["O", "2i", 0.0498, 0.3103, 0.6282], ["O", "2i", 0.4652, 0.722, 0.9375], ["O", "2i", 0.502, 0.7521, 0.3637], ["N", "2i", 0.0204, 0.2577, 0.1543], ["N", "2i", 0.0156, 0.2721, 0.881], ["N", "2i", 0.266, 0.4998, 0.1984], ["N", "2i", 0.2595, 0.5099, 0.7845], ["N", "2i", 0.3148, 0.0709, 0.8076]], "relaxed_in": "r²SCAN+rVV10", "before_relaxation": {"source": "a measured one from the Crystallography Open Database", "space_group": "P-1", "cell": {"a": 7.654, "b": 8.349, "c": 8.954, "alpha": 90.55, "beta": 91.34, "gamma": 110.18}, "sites": [["C", "2i", 0.0799, 0.3285, 0.0232], ["C", "2i", 0.105, 0.3572, 0.7607], ["C", "2i", 0.1194, 0.3605, 0.257], ["C", "2i", 0.1543, 0.8806, 0.1431], ["C", "2i", 0.2293, 0.4741, 0.0463], ["C", "2i", 0.2542, 0.0152, 0.5418], ["C", "2i", 0.3296, 0.5759, 0.9298], ["C", "2i", 0.3439, 0.5992, 0.6554], ["C", "2i", 0.3703, 0.1247, 0.6672], ["H", "2i", 0.1051, 0.3428, 0.3613], ["H", "2i", 0.1263, 0.9839, 0.1201], ["H", "2i", 0.1329, 0.9451, 0.5792], ["H", "2i", 0.1974, 0.886, 0.2475], ["H", "2i", 0.2255, 0.9832, 0.8196], ["H", "2i", 0.236, 0.0882, 0.4622], ["H", "2i", 0.251, 0.6314, 0.5979], ["H", "2i", 0.2517, 0.8723, 0.0776], ["H", "2i", 0.3179, 0.9409, 0.5022], ["H", "2i", 0.336, 0.5762, 0.2491], ["H", "2i", 0.3867, 0.1359, 0.8815], ["H", "2i", 0.3906, 0.5264, 0.5932], ["H", "2i", 0.4474, 0.7022, 0.6865], ["O", "2i", 0.0532, 0.309, 0.6314], ["O", "2i", 0.4606, 0.711, 0.9445], ["O", "2i", 0.4958, 0.7468, 0.3623], ["N", "2i", 0.0082, 0.2539, 0.1519], ["N", "2i", 0.0139, 0.2694, 0.8808], ["N", "2i", 0.2512, 0.4928, 0.1992], ["N", "2i", 0.2576, 0.5053, 0.7885], ["N", "2i", 0.3221, 0.0758, 0.8048]]}}, "values": {"formation_energy_eV_per_atom": -0.338, "energy_above_hull_meV_per_atom": 132, "cohesive_energy_eV_per_atom": 4.75, "band_gap_eV": 3.4, "gap_is_direct": false, "least_direct_gap_eV": 3.42, "density_g_per_cm3": 1.56, "volume_Å3_per_atom": 8.48, "magnetic_order": "none", "covalent_groups_of_non_metals_per_formula_unit": {"C7H8N4O2": 1, "C2H5NO": 1}, "dimensions_of_bonding": 0, "is_polar": false, "nearest_neighbours_Å": {"H–N": 1.02, "C–H": 1.08, "C–O": 1.22, "C–N": 1.33}, "neighbours": {"C1": "2 N at 1.36 Å and 1 C at 1.38 Å", "C2": "1 O at 1.22 Å and 2 N at 1.38 and 1.40 Å", "C3": "1 H at 1.08 Å and 2 N at 1.34 Å (N–C–N 113°)", "C4 and C8": "3 H at 1.08 to 1.09 Å and 1 N at 1.46 Å", "C5": "1 N at 1.37 Å and 2 C at 1.38 and 1.42 Å", "C6": "3 H at 1.09 Å and 1 C at 1.50 Å", "C7 and C9": "1 O at 1.24 to 1.25 Å, 1 N at 1.33 to 1.40 Å and 1 C at 1.42 to 1.50 Å", "H1, H2, H3, H4, H6, H7, H8, H9, H12 and H13": "1 C at 1.08 to 1.09 Å", "H5": "1 N at 1.02 Å, facing 1 N at 2.02 Å (N–H···N 176°)", "H10": "1 N at 1.05 Å, facing 1 O at 1.59 Å (N–H···O 173°)", "H11": "1 N at 1.02 Å, facing 1 O at 1.91 Å (N–H···O 179°)", "O1, O2 and O3": "1 C at 1.22 to 1.25 Å", "N1": "2 C at 1.34 and 1.36 Å (104° apart)", "N2 and N4": "3 C at 1.36 to 1.46 Å", "N3": "1 H at 1.05 Å and 2 C at 1.34 and 1.37 Å (C–N–C 107°)", "N5": "2 H at 1.02 Å (121° apart) and 1 C at 1.33 Å"}, "lowest_mixture_of_other_formulas": [{"formula": "NH4CH2O2N", "space_group": "Ibam", "share_of_atoms": 0.55, "formation_energy_eV_per_atom": -0.731, "structure_is_from": "the Materials Project"}, {"formula": "C", "share_of_atoms": 0.233}, {"formula": "NH3", "space_group": "P2_13", "share_of_atoms": 0.133, "formation_energy_eV_per_atom": -0.365, "structure_is_from": "the Materials Project"}, {"formula": "C3H6N6", "space_group": "P2_1/c", "share_of_atoms": 0.083, "formation_energy_eV_per_atom": -0.23}], "energy_above_that_mixture_meV_per_atom": 132}, "measured": ["Measured at 120 K: a = 7.654 Å, b = 8.349 Å, c = 8.954 Å, α = 90.55°, β = 91.34° and γ = 110.18° (Eddleston et al., Crystal Growth & Design, 2015; COD 4513786). The relaxed volume is 5.2% smaller. In the measured cell, the relaxed fractional coordinates put every atom but H within 0.11 Å of its measured place, and every H within 0.28 Å. A measured place of H is often rough, above all where it was found with X-rays, which hardly see H and put it too near the atom that it is bonded to."], "notes_on_the_results": {"notes": ["DFT reaches this structure both by itself and after a learned potential has taken the relaxation's first steps. No distortion of lower symmetry was looked for, except any that an order of spins or orbitals brings, so the crystal may be unstable against one.", "Its volume ends 5% smaller than in the measured structure from which it began. The calculation leaves out thermal and zero-point expansion.", "The strongest bonds, judged by their lengths, form separate C₇H₈O₂N₄ and C₂H₅ON groups, and the shortest contact between those is H–O at 1.59 Å. Between atoms other than H it is O–N at 2.64 Å.", "No moments survive from a start with parallel spins.", "The band gap is indirect, from the zone-boundary point k = (0.5, 0, 0) to the zone-boundary point k = (0.5, −0.5, 0). The least direct gap lies at the zone-boundary point k = (0.5, −0.5, 0). Here k is in the reciprocal axes of the conventional cell."]}, "run_times": {"relaxation_and_ground_state": ["The learned potential PET-MAD, first guess at the structure, which DFT may not use (60 atoms): 41 s on 4 vCPUs (AMD EPYC).", "r²SCAN+rVV10 single point, 2 runs (60 atoms, 3×3×3 k-mesh, spin-polarised): 13 to 17 s each on 16 vCPUs (AMD EPYC).", "r²SCAN+rVV10 relaxation, 5 runs (60 atoms): from 11 s (24 k-points, 2 steps) to 67 s (3×3×3 k-mesh, 19 steps) on 16 vCPUs (AMD EPYC), summing to 2.3 min.", "r²SCAN+rVV10 single point with band energies, 2 runs (60 atoms, 24 k-points): 14 s (bands at 59 k-points) and 22 s (bands at 107 k-points) on 16 vCPUs (AMD EPYC).", "Together these used 57 vCPU-minutes."]}}